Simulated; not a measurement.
{"formula": "Ca2ZnZrS5", "space_group": "Cmc2_1", "property": "band gap", "method": {"name": "HSE06, without phonons or spin–orbit coupling, but for the values that name the coupling", "program": "dft", "known_error": "In our tests on 150 semiconductors to which it gave 1 to 4 eV, HSE06 missed the measured gap by 0.3 eV on average, and was up to about 1 eV too narrow in ionic ones."}, "notes": ["Coordinates of k are in the reciprocal axes of the conventional cell."], "structure": {"cell": {"a": 3.806, "b": 16.546, "c": 12.283}, "sites": [["Ca", "4a", 0, 0.095, 0], ["Ca", "4a", 0, 0.1248, 0.3507], ["Zn", "4a", 0, 0.4417, 0.2229], ["Zr", "4a", 0, 0.2161, 0.639], ["S", "4a", 0, 0.0597, 0.615], ["S", "4a", 0, 0.2769, 0.9939], ["S", "4a", 0, 0.2973, 0.2792], ["S", "4a", 0, 0.3661, 0.6639], ["S", "4a", 0, 0.4998, 0.3887]], "relaxed_in": "r²SCAN", "starting_structure": "a calculated one from the Alexandria database"}, "values": {"band_gap_eV": 1.75, "gap_type": "indirect", "valence_top_at": "Γ", "conduction_bottom_at": "zone-boundary point k = (0, 1, 0)", "least_direct_gap_eV": 1.8, "least_direct_gap_at": "Γ", "band_gap_with_spin_orbit_eV": 1.74}, "ground_state": {"method": "r²SCAN", "program": "dft", "energy_above_hull_meV_per_atom": 60, "band_gap_eV": 1.24, "magnetic_order": "none"}, "notes_on_the_results": {"notes": ["The gap with spin–orbit coupling is HSE06's, less the 0.01 eV that the coupling takes from the gap in r²SCAN on this structure."]}, "run_times": {"this_property": ["HSE06 single point with band energies (18 atoms, 81 k-points, bands at 3 k-points): 51 s on 32 vCPUs (AMD EPYC).", "r²SCAN+SOC single point with band energies (18 atoms, 24 k-points, with a search for the band edges over many further k-points): 1.7 min on 16 vCPUs (AMD EPYC).", "Together these used 55 vCPU-minutes.", "Of these, the runs added for a study of the band edges with spin–orbit coupling (methods run: r²SCAN+SOC) used 28 vCPU-minutes.", "A calculation may also rest on runs that weren't added for it."]}}